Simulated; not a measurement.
{"material": "monolayer WSe₂ on Sb(0001)", "family": "contacts to monolayer semiconductors", "design": {"channel": "WSe2", "contact": "Sb", "face": null}, "system": "monolayer WSe₂ on Sb(0001)", "channel": "WSe₂", "contact": "Sb", "contact_structure": "arsenic type", "contact_face": "(0001)", "method": "One unstrained sheet on a slab of the contact, relaxed in r²SCAN+rVV10 by our DFT code, with 0.1 eV of Gaussian smearing, from a structure that the learned potential PET-MAD had chosen and relaxed. The free sheet's HSE06 band edges, with spin–orbit shifts from r²SCAN in VASP, are placed by the electrostatic potential at the sheet's innermost atoms. The values are the cells' weighted mean.", "check_against_measurements": {"summary": "Against published spectra of 18 monolayers on clean conductors (such as those of Bruix et al.), hole barriers were 0.20 eV off (root mean square, and 0.64 at worst), and the change from one channel to another 0.13 eV off, while three monolayer transistors' electron barriers (Xing et al. and Liu et al.) were 0.16 to 0.63 eV under the calculated ones. The change from one contact to another is much less sure: in those spectra it was 0.23 eV off, no better than predicting no change (0.20), and in devices, mostly of thicker flakes that were calculated as one sheet, it was 0.34 eV off against 0.42, a gain that rests on one laboratory's series, with only 5 of 14 large calculated changes measured at half their size or more. One more measured contact gave no result, as its relaxation didn't settle. A later comparison, with one spectrum each of MoSSe, WSSe, PtTe₂, phosphorene, arsenene and PbI₂ (such as that of Sakano et al.), was worse: their hole barriers were 0.38 eV off (0.73 for phosphorene), and a change of channel 0.41 eV, against 0.73 for predicting none. Beyond those, only the dichalcogenides of Mo and W, PtSe₂, InSe and GaSe were compared. The other properties, the metallic compounds and most of the other contacts weren't.", "properties": {"electron barrier": {"bar": "missed, with an error of 0.23 eV in a change of contact in spectra, against 0.20 for predicting no change, though it met the bar in devices and, over all the spectra, for a change of channel", "least_change_taken_as_resolved": "0.45 eV"}, "hole barrier": {"bar": "missed, with an error of 0.23 eV in a change of contact in spectra, against 0.20 for predicting no change, though it met the bar in devices and, over all the spectra, for a change of channel", "least_change_taken_as_resolved": "0.45 eV"}}, "failed": {"a barrier's change between two contacts, against spectra": "an error in a change of 0.23 eV, against a bar of 0.40 and 0.20 for predicting no change, though it beat that against devices"}}, "limits": "This is an ideal, clean and static contact to an undoped sheet, unlike a metal that is evaporated straight onto one. The free sheet's edges are moved rigidly, which leaves out the contact's screening of the gap and the mixing of their states. Barriers read from transistors can be far lower. Only Fe, Co and Ni have spin, and no charge density wave is looked for. The sheet can shift one thin slab's work function by up to about 0.3 eV.", "definitions": "The electron barrier is the sheet's conduction edge less the Fermi level, and the hole barrier the Fermi level less its valence edge. The spacing is between the two facing planes of atoms. The work of separation parts the two without letting either relax.", "free_sheet": {"lattice_A": [3.299, 3.299], "ionisation_energy_eV": 5.229, "electron_affinity_eV": 3.48}, "values": {"electron_barrier_eV": 0.627, "hole_barrier_eV": 1.122, "work_function_of_slab_underside_eV": 4.209, "vacuum_level_change_on_adding_sheet_eV": -0.09, "rigid_work_of_separation_J_per_m2": 0.258, "spacing_between_outer_planes_A": 3.535}, "cells": [{"contact_thickness": "6 planes", "contact_strains": [-0.0019, -0.0019], "area_A2": 113.09, "weight": 0.5, "values": {"electron_barrier_eV": 0.608, "hole_barrier_eV": 1.142, "work_function_of_slab_underside_eV": 4.189, "vacuum_level_change_on_adding_sheet_eV": -0.09, "rigid_work_of_separation_J_per_m2": 0.257, "spacing_between_outer_planes_A": 3.522}, "largest_force_eV_per_A": 0.021, "structure_from_learned_potential": {"cell_A": [[0.0, 11.427, 0.0], [-9.896, -5.714, 0.0], [0.0, 0.0, 30.061]], "symbols": ["W", "Se", "Se", "W", "Se", "Se", "W", "Se", "Se", "W", "Se", "Se", "W", "Se", "Se", "W", "Se", "Se", "W", "Se", "Se", "W", "Se", "Se", "W", "Se", "Se", "W", "Se", "Se", "W", "Se", "Se", "W", "Se", "Se", "Sb", "Sb", "Sb", "Sb", "Sb", "Sb", "Sb", "Sb", "Sb", "Sb", "Sb", "Sb", "Sb", "Sb", "Sb", "Sb", "Sb", "Sb", "Sb", "Sb", "Sb", "Sb", "Sb", "Sb", "Sb", "Sb", "Sb", "Sb", "Sb", "Sb", "Sb", "Sb", "Sb", "Sb", "Sb", "Sb", "Sb", "Sb", "Sb", "Sb", "Sb", "Sb"], "positions_A": [[-10.904, 2.86, 21.398], [-10.902, 4.774, 23.044], [-10.905, 4.749, 19.713], [-7.6, 2.862, 21.376], [-7.602, 4.767, 23.036], [-7.601, 4.762, 19.704], [-9.252, 5.716, 21.369], [-9.245, 7.619, 23.035], [-9.249, 7.623, 19.701], [-10.896, 8.571, 21.377], [-10.893, 10.469, 23.057], [-10.89, 10.488, 19.736], [-5.95, 5.713, 21.372], [-5.956, 7.617, 23.037], [-5.944, 7.614, 19.706], [-7.6, 8.574, 21.367], [-7.59, 10.474, 23.039], [-7.607, 10.486, 19.708], [-9.246, 11.434, 21.394], [-9.244, 13.339, 23.056], [-9.262, 13.338, 19.735], [-2.65, 5.712, 21.4], [-2.659, 7.621, 23.062], [-2.646, 7.608, 19.74], [-4.304, 8.569, 21.382], [-4.305, 10.48, 23.035], [-4.302, 10.464, 19.703], [-5.951, 11.432, 21.366], [-5.948, 13.333, 23.033], [-5.952, 13.34, 19.7], [-2.656, 11.428, 21.369], [-2.653, 13.331, 23.034], [-2.643, 13.333, 19.703], [-4.299, 14.283, 21.368], [-4.308, 16.182, 23.044], [-4.282, 16.193, 19.716], [0.007, 0.009, 16.254], [-1.43, 4.057, 16.247], [-4.246, 0.814, 16.26], [-7.067, -2.458, 16.256], [-2.838, 8.184, 16.238], [-5.674, 4.891, 16.256], [-8.463, 1.621, 16.24], [-6.118, 2.445, 14.735], [-7.541, 6.527, 14.734], [-0.464, 8.98, 14.75], [-3.31, 5.71, 14.756], [-8.958, -0.832, 14.75], [-1.893, 1.614, 14.738], [-4.726, -1.624, 14.735], [-8.011, 4.081, 12.406], [-9.425, -3.265, 12.406], [-2.356, -0.816, 12.406], [-5.184, 7.346, 12.406], [-0.942, 6.53, 12.406], [-3.77, 3.265, 12.406], [-6.598, 0.0, 12.406], [-4.241, 0.816, 10.899], [-5.655, 4.897, 10.899], [-8.482, 1.632, 10.899], [-1.414, 4.081, 10.899], [-7.069, -2.449, 10.899], [-9.896, 5.714, 10.899], [-2.828, 8.162, 10.899], [-6.126, 2.449, 8.506], [-7.54, 6.53, 8.506], [-0.471, 8.979, 8.506], [-3.299, 5.714, 8.506], [-8.954, -0.816, 8.506], [-1.885, 1.632, 8.506], [-4.712, -1.632, 8.506], [-2.356, -0.816, 7.0], [-3.77, 3.265, 7.0], [-6.598, 0.0, 7.0], [-9.425, -3.265, 7.0], [-5.184, 7.346, 7.0], [-8.011, 4.081, 7.0], [-0.942, 6.53, 7.0]]}, "structure_after_dft": {"cell_A": [[0.0, 11.427, 0.0], [-9.896, -5.714, 0.0], [0.0, 0.0, 30.061]], "symbols": ["W", "Se", "Se", "W", "Se", "Se", "W", "Se", "Se", "W", "Se", "Se", "W", "Se", "Se", "W", "Se", "Se", "W", "Se", "Se", "W", "Se", "Se", "W", "Se", "Se", "W", "Se", "Se", "W", "Se", "Se", "W", "Se", "Se", "Sb", "Sb", "Sb", "Sb", "Sb", "Sb", "Sb", "Sb", "Sb", "Sb", "Sb", "Sb", "Sb", "Sb", "Sb", "Sb", "Sb", "Sb", "Sb", "Sb", "Sb", "Sb", "Sb", "Sb", "Sb", "Sb", "Sb", "Sb", "Sb", "Sb", "Sb", "Sb", "Sb", "Sb", "Sb", "Sb", "Sb", "Sb", "Sb", "Sb", "Sb", "Sb"], "positions_A": [[-10.902, 2.861, 21.427], [-10.899, 4.782, 23.063], [-10.907, 4.746, 19.731], [-7.601, 2.861, 21.392], [-7.602, 4.769, 23.048], [-7.604, 4.759, 19.712], [-9.251, 5.718, 21.38], [-9.242, 7.62, 23.045], [-9.25, 7.626, 19.708], [-10.894, 8.575, 21.391], [-10.89, 10.466, 23.082], [-10.892, 10.496, 19.756], [-5.95, 5.711, 21.382], [-5.958, 7.614, 23.05], [-5.94, 7.615, 19.714], [-7.596, 8.574, 21.377], [-7.584, 10.47, 23.056], [-7.61, 10.49, 19.722], [-9.244, 11.434, 21.418], [-9.239, 13.342, 23.082], [-9.268, 13.337, 19.757], [-2.648, 5.711, 21.427], [-2.661, 7.622, 23.088], [-2.642, 7.606, 19.767], [-4.302, 8.568, 21.4], [-4.303, 10.482, 23.052], [-4.3, 10.464, 19.716], [-5.948, 11.43, 21.379], [-5.947, 13.332, 23.047], [-5.956, 13.339, 19.712], [-2.654, 11.43, 21.384], [-2.652, 13.333, 23.049], [-2.644, 13.338, 19.713], [-4.299, 14.284, 21.382], [-4.314, 16.179, 23.063], [-4.28, 16.195, 19.731], [0.017, 0.007, 16.213], [-1.426, 4.055, 16.196], [-4.24, 0.82, 16.221], [-7.072, -2.456, 16.218], [-2.833, 8.19, 16.186], [-5.671, 4.905, 16.215], [-8.456, 1.626, 16.196], [-6.109, 2.455, 14.685], [-7.538, 6.536, 14.681], [-0.454, 8.986, 14.691], [-3.308, 5.716, 14.701], [-8.954, -0.828, 14.695], [-1.886, 1.613, 14.685], [-4.729, -1.616, 14.686], [-8.011, 4.081, 12.37], [-9.425, -3.265, 12.37], [-2.356, -0.816, 12.37], [-5.184, 7.346, 12.37], [-0.942, 6.53, 12.37], [-3.77, 3.265, 12.37], [-6.598, 0.0, 12.37], [-4.241, 0.816, 10.874], [-5.655, 4.897, 10.874], [-8.482, 1.632, 10.874], [-1.414, 4.081, 10.874], [-7.069, -2.449, 10.874], [-9.896, 5.714, 10.874], [-2.828, 8.162, 10.874], [-6.126, 2.449, 8.55], [-7.54, 6.53, 8.55], [-0.471, 8.979, 8.55], [-3.299, 5.714, 8.55], [-8.954, -0.816, 8.55], [-1.885, 1.632, 8.55], [-4.712, -1.632, 8.55], [-2.356, -0.816, 7.038], [-3.77, 3.265, 7.038], [-6.598, 0.0, 7.038], [-9.425, -3.265, 7.038], [-5.184, 7.346, 7.038], [-8.011, 4.081, 7.038], [-0.942, 6.53, 7.038]]}}, {"contact_thickness": "8 planes", "contact_strains": [-0.0019, -0.0019], "area_A2": 113.09, "weight": 0.5, "values": {"electron_barrier_eV": 0.647, "hole_barrier_eV": 1.103, "work_function_of_slab_underside_eV": 4.228, "vacuum_level_change_on_adding_sheet_eV": -0.09, "rigid_work_of_separation_J_per_m2": 0.258, "spacing_between_outer_planes_A": 3.548}, "largest_force_eV_per_A": 0.009, "structure_from_learned_potential": {"cell_A": [[0.0, 11.427, 0.0], [-9.896, -5.714, 0.0], [0.0, 0.0, 33.976]], "symbols": ["W", "Se", "Se", "W", "Se", "Se", "W", "Se", "Se", "W", "Se", "Se", "W", "Se", "Se", "W", "Se", "Se", "W", "Se", "Se", "W", "Se", "Se", "W", "Se", "Se", "W", "Se", "Se", "W", "Se", "Se", "W", "Se", "Se", "Sb", "Sb", "Sb", "Sb", "Sb", "Sb", "Sb", "Sb", "Sb", "Sb", "Sb", "Sb", "Sb", "Sb", "Sb", "Sb", "Sb", "Sb", "Sb", "Sb", "Sb", "Sb", "Sb", "Sb", "Sb", "Sb", "Sb", "Sb", "Sb", "Sb", "Sb", "Sb", "Sb", "Sb", "Sb", "Sb", "Sb", "Sb", "Sb", "Sb", "Sb", "Sb", "Sb", "Sb", "Sb", "Sb", "Sb", "Sb", "Sb", "Sb", "Sb", "Sb", "Sb", "Sb", "Sb", "Sb"], "positions_A": [[-10.895, 2.848, 25.314], [-10.892, 4.763, 26.957], [-10.896, 4.735, 23.626], [-7.591, 2.851, 25.29], [-7.593, 4.755, 26.947], [-7.592, 4.75, 23.616], [-9.244, 5.704, 25.28], [-9.236, 7.606, 26.946], [-9.24, 7.612, 23.613], [-10.888, 8.559, 25.29], [-10.884, 10.456, 26.972], [-10.882, 10.477, 23.65], [-5.941, 5.702, 25.284], [-5.948, 7.605, 26.949], [-5.934, 7.603, 23.618], [-7.592, 8.562, 25.279], [-7.581, 10.461, 26.952], [-7.599, 10.476, 23.621], [-9.238, 11.422, 25.308], [-9.234, 13.328, 26.971], [-9.253, 13.325, 23.65], [-2.641, 5.701, 25.315], [-2.65, 7.61, 26.976], [-2.636, 7.596, 23.655], [-4.295, 8.558, 25.295], [-4.296, 10.469, 26.948], [-4.293, 10.453, 23.616], [-5.943, 11.42, 25.278], [-5.939, 13.321, 26.946], [-5.944, 13.328, 23.612], [-2.647, 11.415, 25.282], [-2.644, 13.319, 26.947], [-2.634, 13.321, 23.615], [-4.29, 14.272, 25.281], [-4.3, 16.17, 26.957], [-4.273, 16.182, 23.629], [0.007, 0.009, 20.161], [-1.432, 4.056, 20.152], [-4.246, 0.815, 20.166], [-7.068, -2.458, 20.164], [-2.838, 8.186, 20.143], [-5.674, 4.893, 20.162], [-8.461, 1.62, 20.146], [-6.116, 2.446, 18.636], [-7.541, 6.528, 18.638], [-0.463, 8.98, 18.652], [-3.311, 5.711, 18.658], [-8.959, -0.833, 18.653], [-1.893, 1.613, 18.64], [-4.728, -1.623, 18.638], [-8.011, 4.081, 16.322], [-9.425, -3.265, 16.322], [-2.356, -0.816, 16.322], [-5.184, 7.346, 16.322], [-0.942, 6.53, 16.322], [-3.77, 3.265, 16.322], [-6.598, 0.0, 16.322], [-4.241, 0.816, 14.817], [-5.655, 4.897, 14.817], [-8.482, 1.632, 14.817], [-1.414, 4.081, 14.817], [-7.069, -2.449, 14.817], [-9.896, 5.714, 14.817], [-2.828, 8.162, 14.817], [-6.126, 2.449, 12.395], [-7.54, 6.53, 12.395], [-0.471, 8.979, 12.395], [-3.299, 5.714, 12.395], [-8.954, -0.816, 12.395], [-1.885, 1.632, 12.395], [-4.712, -1.632, 12.395], [-2.356, -0.816, 10.889], [-3.77, 3.265, 10.889], [-6.598, 0.0, 10.889], [-9.425, -3.265, 10.889], [-5.184, 7.346, 10.889], [-8.011, 4.081, 10.889], [-0.942, 6.53, 10.889], [-4.241, 0.816, 8.51], [-5.655, 4.897, 8.51], [-8.482, 1.632, 8.51], [-1.414, 4.081, 8.51], [-7.069, -2.449, 8.51], [-9.896, 5.714, 8.51], [-2.828, 8.162, 8.51], [-0.471, 8.979, 7.0], [-1.885, 1.632, 7.0], [-4.712, -1.632, 7.0], [-7.54, 6.53, 7.0], [-3.299, 5.714, 7.0], [-6.126, 2.449, 7.0], [-8.954, -0.816, 7.0]]}, "structure_after_dft": {"cell_A": [[0.0, 11.427, 0.0], [-9.896, -5.714, 0.0], [0.0, 0.0, 33.976]], "symbols": ["W", "Se", "Se", "W", "Se", "Se", "W", "Se", "Se", "W", "Se", "Se", "W", "Se", "Se", "W", "Se", "Se", "W", "Se", "Se", "W", "Se", "Se", "W", "Se", "Se", "W", "Se", "Se", "W", "Se", "Se", "W", "Se", "Se", "Sb", "Sb", "Sb", "Sb", "Sb", "Sb", "Sb", "Sb", "Sb", "Sb", "Sb", "Sb", "Sb", "Sb", "Sb", "Sb", "Sb", "Sb", "Sb", "Sb", "Sb", "Sb", "Sb", "Sb", "Sb", "Sb", "Sb", "Sb", "Sb", "Sb", "Sb", "Sb", "Sb", "Sb", "Sb", "Sb", "Sb", "Sb", "Sb", "Sb", "Sb", "Sb", "Sb", "Sb", "Sb", "Sb", "Sb", "Sb", "Sb", "Sb", "Sb", "Sb", "Sb", "Sb", "Sb", "Sb"], "positions_A": [[-10.894, 2.848, 25.321], [-10.89, 4.768, 26.96], [-10.898, 4.735, 23.629], [-7.592, 2.849, 25.291], [-7.594, 4.757, 26.946], [-7.595, 4.748, 23.611], [-9.242, 5.706, 25.279], [-9.233, 7.608, 26.945], [-9.242, 7.614, 23.608], [-10.886, 8.562, 25.29], [-10.883, 10.456, 26.977], [-10.884, 10.482, 23.654], [-5.941, 5.7, 25.282], [-5.948, 7.603, 26.949], [-5.932, 7.605, 23.614], [-7.588, 8.561, 25.277], [-7.577, 10.459, 26.955], [-7.6, 10.478, 23.623], [-9.237, 11.422, 25.315], [-9.232, 13.329, 26.977], [-9.258, 13.324, 23.654], [-2.64, 5.701, 25.322], [-2.651, 7.61, 26.983], [-2.634, 7.596, 23.661], [-4.292, 8.557, 25.298], [-4.294, 10.47, 26.951], [-4.291, 10.454, 23.618], [-5.94, 11.419, 25.281], [-5.939, 13.321, 26.948], [-5.946, 13.327, 23.613], [-2.644, 11.418, 25.284], [-2.643, 13.322, 26.949], [-2.636, 13.325, 23.615], [-4.291, 14.273, 25.283], [-4.304, 16.169, 26.96], [-4.273, 16.183, 23.63], [0.014, 0.009, 20.09], [-1.426, 4.059, 20.07], [-4.242, 0.819, 20.088], [-7.072, -2.455, 20.091], [-2.836, 8.185, 20.062], [-5.667, 4.903, 20.087], [-8.457, 1.625, 20.07], [-6.111, 2.455, 18.553], [-7.539, 6.534, 18.557], [-0.457, 8.986, 18.568], [-3.307, 5.716, 18.568], [-8.955, -0.827, 18.564], [-1.886, 1.615, 18.554], [-4.729, -1.619, 18.555], [-8.011, 4.081, 16.249], [-9.425, -3.265, 16.249], [-2.356, -0.816, 16.249], [-5.184, 7.346, 16.249], [-0.942, 6.53, 16.249], [-3.77, 3.265, 16.249], [-6.598, 0.0, 16.249], [-4.241, 0.816, 14.742], [-5.655, 4.897, 14.742], [-8.482, 1.632, 14.742], [-1.414, 4.081, 14.742], [-7.069, -2.449, 14.742], [-9.896, 5.714, 14.742], [-2.828, 8.162, 14.742], [-6.126, 2.449, 12.44], [-7.54, 6.53, 12.44], [-0.471, 8.979, 12.44], [-3.299, 5.714, 12.44], [-8.954, -0.816, 12.44], [-1.885, 1.632, 12.44], [-4.712, -1.632, 12.44], [-2.356, -0.816, 10.934], [-3.77, 3.265, 10.934], [-6.598, 0.0, 10.934], [-9.425, -3.265, 10.934], [-5.184, 7.346, 10.934], [-8.011, 4.081, 10.934], [-0.942, 6.53, 10.934], [-4.241, 0.816, 8.62], [-5.655, 4.897, 8.62], [-8.482, 1.632, 8.62], [-1.414, 4.081, 8.62], [-7.069, -2.449, 8.62], [-9.896, 5.714, 8.62], [-2.828, 8.162, 8.62], [-0.471, 8.979, 7.106], [-1.885, 1.632, 7.106], [-4.712, -1.632, 7.106], [-7.54, 6.53, 7.106], [-3.299, 5.714, 7.106], [-6.126, 2.449, 7.106], [-8.954, -0.816, 7.106]]}}], "run_times": ["starting structure from the learned potential PET-MAD, 2 runs (78 to 92 atoms): 22 to 25 s each on 16 vCPUs (Intel Xeon).", "r²SCAN+rVV10 relaxation in our DFT code, 2 runs (78 to 92 atoms): 516 to 1,008 s each on 16 vCPUs (AMD EPYC, Intel Xeon).", "r²SCAN+rVV10 single point in our DFT code, 2 runs (78 to 92 atoms): 128 to 196 s each on 60 vCPUs (AMD EPYC).", "r²SCAN+rVV10 single points on the whole and its two parts in our DFT code, 2 runs (78 to 92 atoms): 129 to 176 s each on 16 vCPUs (AMD EPYC)."]}